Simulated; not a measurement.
{"formula": "La2MgS4", "space_group": "I-42d", "property": "refractive index and optical absorption", "method": {"name": "r²SCAN by independent particles, moved to HSE06's gap, without excitons, local fields, phonons or spin–orbit coupling", "program": "dft", "known_error": "In our tests on 54 crystals with direct gaps over 1.2 eV, it missed the refractive index measured below the gap by 3% on average, while Abbe numbers were about a quarter too high, and absorption near the edge was often only half the measured."}, "notes": ["r²SCAN misplaces the f levels of La, so the transitions from or to them are unreliable.", "The onsets share the error of HSE06's gap. In our tests on 150 semiconductors to which it gave 1 to 4 eV, HSE06 missed the measured gap by 0.3 eV on average, and was up to about 1 eV too narrow in ionic ones.", "Coordinates of k are in the reciprocal axes of the conventional cell.", "The remaining notes are on the crystal's structure and ground state.", "The gap in r²SCAN is typically 20 to 30% too narrow, by our tests."], "caution": "The crystal's structure or ground state is in some doubt; see the notes after the results.", "structure": {"cell": {"a": 8.473, "c": 9.023}, "sites": [["La", "8d", 0.3637, 0.25, 0.125], ["Mg", "4a", 0, 0, 0], ["S", "16e", 0.0673, 0.2044, 0.3103]], "relaxed_in": "r²SCAN", "starting_structure": "a calculated one from the Alexandria database"}, "values": {"refractive_index_at_long_wavelengths": 2.53, "electronic_permittivity": 6.42, "refractive_index_at_589_nm": 2.69, "refractive_index_at_589_nm_by_polarisation": {"across c": 2.68, "along c": 2.72}, "birefringence_at_long_wavelengths": 0.027, "birefringence_at_589_nm": 0.033, "abbe_number": 12, "onset_of_direct_absorption_at_1_per_μm_eV": 3.19, "onset_above_band_gap_eV": 0.21, "onset_of_direct_absorption_at_10_per_μm_eV": 3.63, "direct_absorption_at_589_nm_per_μm": 0, "efficiency_of_an_ideal_solar_cell_0.5_μm_thick_by_direct_absorption_percent": 2.9}, "ground_state": {"method": "r²SCAN", "program": "dft", "energy_above_hull_meV_per_atom": 99, "magnetic_order": "none"}, "notes_on_the_results": {"notes": ["Every transition is moved up by 0.47 eV, which makes the least direct gap 3.00 eV, as in HSE06. That is also its band gap, to within 0.02 eV.", "The transition across r²SCAN's least direct gap, at a point near k = (0, 0, 0.15), is weak: its Kane energy 2|p|²/m is 0.05 eV, as a mean over polarisations (0.08 across c and 0.00 along c). That is summed over the 2 transitions within about 0.03 eV of the lowest. The first transition at that point whose mean Kane energy is 1 eV or more lies 0.87 eV higher.", "Some polarisation reaches 1 per μm at 3.13 eV, and at 3.28 eV all of them do, a spread of 0.14 eV. By axis, it is first reached at 3.28 eV across c and 3.13 eV along c.", "Up to 10 eV, the mean ε₂, smoothed by 0.1 eV, has peaks of 9.8 at 5.1 eV and 9.6 at 6.9 eV.", "Sunlight (AM1.5G) offers 2.0 mA/cm² above the band gap of 2.98 eV, of which a film 500 nm thick on a mirror, with no reflection at its front, absorbs 1.2. With only the radiative loss of a perfect absorber with that gap, a film's efficiency would be 2.9%.", "The remaining notes are on the crystal's structure and ground state.", "Another structure of this formula, one from the Materials Project in space group Pnma, lies 31 meV per atom below the crystal."]}, "run_times": {"this_property": ["HSE06 single point with band energies (14 atoms, 3×3×3 k-mesh, bands at 4 k-points): 28 s on 16 vCPUs (Intel Xeon).", "r²SCAN single point with independent-particle optics (14 atoms, 75 k-points, 165 bands, k·p interpolation between the k-points): 1.9 min on 4 vCPUs (Intel Xeon).", "r²SCAN single point with independent-particle optics (14 atoms, 75 k-points, 1 k-point for the optics, 76 empty bands): 44 s on 4 vCPUs (Intel Xeon).", "Together these used 18 vCPU-minutes."]}}